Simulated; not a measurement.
{"formula": "In4AsP3", "space_group": "P-43m", "property": "band gap", "method": {"name": "HSE06, without phonons or spin–orbit coupling, but for the values that name the coupling", "program": "dft", "known_error": "In our tests on 150 semiconductors to which it gave 1 to 4 eV, HSE06 missed the measured gap by 0.3 eV on average, and was up to about 1 eV too narrow in ionic ones."}, "values": {"band_gap_eV": 1.15, "gap_type": "direct", "valence_top_at": "Γ", "conduction_bottom_at": "Γ", "least_direct_gap_eV": 1.15, "band_gap_with_spin_orbit_eV": 1.1}, "structure": {"cell": {"a": 5.934}, "sites": [["In", "4e", 0.2539, 0.2539, 0.2539], ["As", "1a", 0, 0, 0], ["P", "3c", 0, 0.5, 0.5]], "relaxed_in": "r²SCAN+rVV10", "starting_structure": "an ordered model of a disordered alloy, made by putting other elements into a structure from the Materials Project or the Crystallography Open Database and relaxing it with the learned potential PET-OMat"}, "ground_state": {"method": "r²SCAN+rVV10", "program": "dft", "energy_above_hull_meV_per_atom": 4, "band_gap_eV": 0.81, "magnetic_order": "none"}, "notes_on_the_results": {"notes": ["The gap with spin–orbit coupling is HSE06's, less the 0.05 eV that the coupling takes from the gap in r²SCAN on this structure."]}, "run_times": {"this_property": ["HSE06 single point (8 atoms, 5×5×5 k-mesh): 11 s on 16 vCPUs (AMD EPYC).", "r²SCAN single point, 2 runs (8 atoms): 5 s (54 k-points) and 9 s (256 k-points) on 4 vCPUs (AMD EPYC).", "r²SCAN single point with band energies, 2 runs (8 atoms, 108 k-points): 7 s (bands at 3 k-points) and 14 s (bands at 51 k-points) on 4 vCPUs (AMD EPYC).", "r²SCAN+SOC single point with band energies (8 atoms, 5×5×5 k-mesh, with a search for the band edges over many further k-points): 14 s on 16 vCPUs (AMD EPYC).", "Together these used 9.0 vCPU-minutes.", "Of these, the runs added for a study of the band edges with spin–orbit coupling (methods run: r²SCAN, r²SCAN+SOC) used 6.1 vCPU-minutes.", "A calculation may also rest on runs that weren't added for it."]}}